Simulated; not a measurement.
{"formula": "Ti6CN3", "space_group": "P2_1/m", "property": "electric field gradients and quadrupole couplings", "method": {"name": "r²SCAN", "program": "dft", "known_error": "In our tests on 74 crystals, 83 quadrupole couplings of various elements lay typically 10% from the measured ones, and within 25% four times in five, though small ones can be far off."}, "notes": ["The gradients are for atoms at rest. Vzz is the tensor's principal value of largest size. A coupling is the size of eQVzz/h, for the isotope's tabulated quadrupole moment Q (Stone, IAEA, INDC(NDS)-0833, 2021). A site's number counts its element's sites in the structure's order."], "caution": "Some of these results are doubtful; see the notes after them.", "values": {"sites": {"Ti1": {"Vzz_1e21_V_per_m2": 3.1, "asymmetry": 0.11, "isotope": "49Ti", "quadrupole_coupling_size_MHz": 18.5, "highest_NQR_line_MHz": 3.96}, "Ti2": {"Vzz_1e21_V_per_m2": 0.91, "asymmetry": 0.55, "isotope": "49Ti", "quadrupole_coupling_size_MHz": 5.45, "highest_NQR_line_MHz": 1.13}, "Ti3": {"Vzz_1e21_V_per_m2": -2.39, "asymmetry": 0.83, "isotope": "49Ti", "quadrupole_coupling_size_MHz": 14.3, "highest_NQR_line_MHz": 2.84}, "Ti4": {"Vzz_1e21_V_per_m2": -2.36, "asymmetry": 0.94, "isotope": "49Ti", "quadrupole_coupling_size_MHz": 14.1, "highest_NQR_line_MHz": 2.73}, "Ti5": {"Vzz_1e21_V_per_m2": 5.41, "asymmetry": 0.53, "isotope": "49Ti", "quadrupole_coupling_size_MHz": 32.3, "highest_NQR_line_MHz": 6.73}, "Ti6": {"Vzz_1e21_V_per_m2": -2.04, "asymmetry": 0.5, "isotope": "49Ti", "quadrupole_coupling_size_MHz": 12.2, "highest_NQR_line_MHz": 2.54}, "C": {"Vzz_1e21_V_per_m2": 1.31, "asymmetry": 0.94}, "N1": {"Vzz_1e21_V_per_m2": 0.86, "asymmetry": 0.37, "Vzz_axis": "at 78° to its shortest bond (to Ti)", "isotope": "14N", "quadrupole_coupling_size_MHz": 0.425, "highest_NQR_line_MHz": 0.358}, "N2": {"Vzz_1e21_V_per_m2": 2.03, "asymmetry": 0.32, "Vzz_axis": "towards a neighbouring Ti", "isotope": "14N", "quadrupole_coupling_size_MHz": 1.01, "highest_NQR_line_MHz": 0.834}, "N3": {"Vzz_1e21_V_per_m2": 0.47, "asymmetry": 0.06, "Vzz_axis": "at 76° to its shortest bond (to Ti)", "isotope": "14N", "quadrupole_coupling_size_MHz": 0.234, "highest_NQR_line_MHz": 0.179}}}, "structure": {"cell": {"a": 8.859, "b": 2.979, "c": 9.368, "beta": 115.7}, "sites": [["Ti", "2e", 0.049, 0.25, 0.4064], ["Ti", "2e", 0.246, 0.25, 0.7584], ["Ti", "2e", 0.408, 0.25, 0.5716], ["Ti", "2e", 0.4338, 0.25, 0.1081], ["Ti", "2e", 0.764, 0.25, 0.7353], ["Ti", "2e", 0.8938, 0.25, 0.0689], ["C", "2e", 0.797, 0.25, 0.4272], ["N", "2e", 0.0175, 0.25, 0.7701], ["N", "2e", 0.415, 0.25, 0.3409], ["N", "2e", 0.6555, 0.25, 0.0684]], "relaxed_in": "r²SCAN", "starting_structure": "a calculated one from the Alexandria database"}, "ground_state": {"method": "r²SCAN", "program": "dft", "energy_above_hull_meV_per_atom": 108, "magnetic_order": "none"}, "notes_on_the_results": {"notes": ["By Löwdin's projections, N1's p orbital along the axis of Vzz holds 1.40 electrons, and the two across it 1.42 each on average; N2's p orbital along the axis of Vzz holds 1.39 electrons, and the two across it 1.43 each on average; N3's p orbital along the axis of Vzz holds 1.41 electrons, and the two across it 1.42 each on average. These counts move charge from anions to cations, so they compare only between sites with like neighbours, and to about 0.03 electron. In our tests an imbalance of under 0.2 electron followed the gradient poorly.", "At Ti1, Ti2, Ti3, Ti4, Ti5, Ti6 and C, a coarser mesh of k-points may change the gradient by up to a quarter, or by 0.04 × 10²¹ V/m² where it is small.", "Where the asymmetry is near 1, Vzz's sign and axis say little."]}, "run_times": {"this_property": ["r²SCAN single point with electric field gradients, 2 runs (20 atoms): 20 s (420 k-points) and 33 s (840 k-points) on 16 vCPUs (AMD EPYC).", "r²SCAN single point (20 atoms, 420 k-points): 25 s on 16 vCPUs (AMD EPYC).", "Together these used 21 vCPU-minutes."]}}